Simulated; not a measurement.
{"formula": "Mn5Rh6Sn", "space_group": "Immm", "property": "Bader charges", "method": {"name": "r²SCAN, with Bader's analysis of the density", "program": "our DFT code", "known_error": "In our tests on over 100 crystals, our DFT code's and VASP's mean charges of an element differed by 0.01 e in the median, and by about 0.3 e at most, in perchlorates, where our DFT code's match a calculation with all the electrons."}, "notes": ["A Bader charge is not an oxidation state: in a salt it's usually smaller, and in an alloy it also counts how the atoms share the space.", "Our own script averages the atoms' charges, and gives any maximum of the density on a bond between two like atoms of a non-metal or metalloid to those atoms.", "Electrons between the atoms, as in an electride, count as an atom's unless the density has a maximum there.", "The values leave out spin–orbit coupling.", "The remaining notes are on the crystal's structure and ground state.", "r²SCAN can give a metal moments that are too large, or that the real one lacks, and can choose the wrong order.", "r²SCAN's large moments on Mn made several metals' volumes over 5% too large in our tests."], "caution": "The crystal's structure or ground state is in some doubt; see the notes after the results.", "structure": {"cell": {"a": 4.3, "b": 6.225, "c": 12.969}, "sites": [["Mn", "2a", 0, 0, 0], ["Mn", "4i", 0, 0, 0.3304], ["Mn", "4j", 0.5, 0, 0.1679], ["Rh", "4h", 0, 0.2562, 0.5], ["Rh", "8l", 0, 0.2474, 0.1671], ["Sn", "2d", 0.5, 0, 0.5]], "relaxed_in": "r²SCAN", "starting_structure": "a calculated one from the Alexandria database"}, "values": {"mean_charges_e": {"Mn": 0.83, "Rh": -0.81, "Sn": 0.68}, "mean_basin_volumes_Å3": {"Mn": 10.6, "Rh": 17.6, "Sn": 14.8}}, "ground_state": {"method": "r²SCAN", "program": "our DFT code", "energy_above_hull_meV_per_atom": 4, "magnetic_order": "antiferromagnetic"}, "notes_on_the_results": {"notes": ["The remaining notes are on the crystal's structure and ground state.", "In its magnetic order, a distortion shifts atoms by up to 0.02 Å, which is averaged out in the structure that is given."]}, "run_times": {"this_property": ["Our DFT code, r²SCAN single point with Bader charges (24 atoms, 270 k-points, spin-polarised): 2.1 min on 16 vCPUs (AMD EPYC)."]}}